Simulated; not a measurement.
{"formula": "CaAg2In3", "space_group": "Immm", "property": "optical response and colour of a metal", "method": {"name": "r²SCAN", "program": "dft", "known_error": "In our tests on 21 metals, its reflectance near 633 nm missed the measured one by 4 percentage points in the median, but by 19 to 28 in copper, TiN and AuAl₂, and in an earlier test by 38 in VN."}, "notes": ["The spectrum is that of independent particles, without local fields or spin–orbit coupling. The free electrons' damping isn't calculated, but taken as 0.1 eV. The transitions between bands are smeared by 0.1 eV, and their lifetimes, which would smooth peaks and dips, are left out.", "A reflectance is a flat surface's at normal incidence, and the colour is that of its mirror reflection in daylight. They and ε are means over polarisations. The film is free-standing and has that mean ε, and the sunlight is AM1.5G. The sphere is far smaller than the wavelength, and a value for a range is a mean over photon energy.", "r²SCAN puts the filled d bands of Ag too high, so any transitions from them begin too low, in a true metal by some tenths of an eV.", "The lowest plasmon is taken as the first energy at which ε₁ rises through zero with an ε₂ under 2, or under 5 if that zero is sharp. The strongest peak of energy loss can lie far higher. Over 8 eV ε₁ often grazes zero, so the plasmon can be many eV wide, and another zero could have counted. Its energy hasn't been tested against measurement."], "structure": {"cell": {"a": 4.573, "b": 8.623, "c": 14.39}, "sites": [["Ca", "4i", 0, 0, 0.3729], ["Ag", "4g", 0, 0.3419, 0], ["Ag", "4j", 0.5, 0, 0.199], ["In", "4h", 0, 0.3374, 0.5], ["In", "8l", 0, 0.2026, 0.1751]], "relaxed_in": "r²SCAN", "starting_structure": "a calculated one from the Alexandria database"}, "values": {"unscreened_plasma_energy_of_free_electrons_eV": 4.98, "least_unscreened_plasma_energy_over_polarisations_eV": 4.17, "polarisation_of_plasmon_and_onset": "along a", "lowest_plasmon_eV": 11.04, "interband_onset_eV": null, "reflectance_percent": {"450 nm": 71, "550 nm": 75, "633 nm": 76, "650 nm": 76}, "permittivity_at_633_nm": {"ε1": -20, "ε2": 20}, "interband_ε2": {"0.5 eV": 80, "0.75 eV": 52, "1 eV": 46, "1.25 eV": 53, "1.5 eV": 37, "2 eV": 18, "3 eV": 7.3, "5 eV": 3.4}, "plasmonic_quality_−ε1/ε2_at_633_nm": 1.0, "colour_CIELAB": {"L*": 89, "a*": 0, "b*": 3, "C*": 3}, "sunlight_absorbed_by_an_opaque_piece_percent": 26, "daylight_through_a_10_nm_film_percent": 23, "width_of_hyperbolic_range_eV": 0.0, "absorption_of_a_small_sphere_in_water_um2_per_um3": {"400 to 700 nm": 15, "700 to 1350 nm": 2.8}, "mean_interband_ε2_from_800_to_2500_nm": 52}, "ground_state": {"method": "r²SCAN", "program": "dft", "energy_above_hull_meV_per_atom": 53, "magnetic_order": "none"}, "notes_on_the_results": {"notes": ["The free electrons' plasma energy is 4.98 eV (6.0 along a, 4.2 along b and 4.6 along c). The plasmon is given for light polarised along a, where the crystal conducts best. With the transitions between bands, the lowest plasmon lies at 11.04 eV, where that polarisation's ε₁ rises through zero and ε₂, with the free electrons' part, is 0.64.", "For light polarised along a, the ε₂ of the transitions between bands is already over 1 at 0.3 eV, the lowest energy that is looked at, so no onset is given. A clear window, in which it stays under 1 just above the plasmon, is looked for only where the plasmon lies under 5 eV.", "At 633 nm, depending on the polarisation, it reflects 77% along a, 72% along b and 80% along c, a contrast of 7 points by the unrounded values.", "The absorption of a small sphere of it in water has no strong, clear peak between 0.5 and 5 eV, but rises to 151 μm² per μm³ by 5 eV. The sphere's plasmon needs ε₁ near −3.5 and a small ε₂.", "From 1.04 eV to 1.11 eV, ε₁ is negative for one polarisation and positive for another. But to count as hyperbolic it has to be larger in size than ε₂ in both, and no such range is 0.05 eV wide. Within that stretch it comes nearest at 1.08 eV, where ε is −30 + 42i along a, 0.53 + 49i along b and −2.2 + 59i along c."]}, "run_times": {"this_property": ["r²SCAN single point with independent-particle optics (12 atoms, 225 k-points, 179 bands, k·p interpolation between the k-points): 3.4 min on 4 vCPUs (AMD EPYC)."]}}